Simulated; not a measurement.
{"formula": "Ir2O5", "space_group": "C2/c", "property": "magnetic ground state among collinear orders", "method": {"name": "r²SCAN", "program": "dft", "known_error": "On oxides and halides that come out as metals without a U in our tests, it told rightly whether a magnet has a net moment or is an antiferromagnet in 25 of 44, and gave moments to 32 of 38 that have no magnetic order. Its competing phases and elements may have used one too. Put on one zero, their energies agreed within 0.13 meV per atom in nine of ten, but about one magnetic run in fifty ended in another state."}, "notes": ["The moments are spins alone, and a site's is that within a sphere whose radius is about 0.4 of its atom's shortest bond.", "A label such as O1 counts that element's sites, in the structure's order.", "The values with spin–orbit coupling rest on a further run, with no atom moved and the spins started along c. All the others leave it out.", "Without a U, r²SCAN can turn an insulating oxide or halide with moments into a metal.", "r²SCAN can give a metal moments that are too large, or that the real one lacks, and can choose the wrong order."], "caution": "Some of these results are doubtful; see the notes after them.", "values": {"magnetic_order": "antiferromagnetic", "kind_of_order_is_decided_in_this_method": true, "net_moment_μB_per_formula_unit": 0.0, "site_moments_μB": {"Ir": [0.17, -0.17], "O1": [0.27, -0.27], "O2": [0.07, -0.07]}, "with_spin_orbit": {"sizes_of_spin_moments_μB": {"Ir": 0.16, "O": {"from": 0.01, "to": 0.23}}}, "without_it_on_the_same_k_points": {"sizes_of_spin_moments_μB": {"Ir": 0.18, "O": {"from": 0.01, "to": 0.28}}}, "list_of_orders": [{"order": "the ground state's order (spins opposed in all of the O1–O1 pairs at 2.72 Å, all of the Ir–Ir pairs at 3.14 Å, all at 3.46 Å and all of the O1–O1 pairs at 6.42 Å)", "energy_meV_per_magnetic_atom": -14.8}, {"order": "spins opposed in all of the O1–O1 pairs at 2.72 Å, none of the Ir–Ir pairs at 3.14 Å, all at 3.46 Å and none of the O1–O1 pairs at 6.42 Å", "energy_meV_per_magnetic_atom": -14.3}, {"order": "spins opposed in half of the O1–O1 pairs at 2.72 Å, all of the Ir–Ir pairs at 3.14 Å, half at 3.46 Å and all of the O1–O1 pairs at 6.42 Å", "energy_meV_per_magnetic_atom": -9.0}, {"order": "parallel spins", "energy_meV_per_magnetic_atom": 0}]}, "structure": {"cell": {"a": 12.176, "b": 4.695, "c": 5.263, "beta": 99.89}, "sites": [["Ir", "8f", 0.141, 0.2386, 0.2908], ["O", "4e", 0, 0.4294, 0.25], ["O", "8f", 0.0911, 0.0699, 0.9652], ["O", "8f", 0.2022, 0.4234, 0.6272]], "relaxed_in": "r²SCAN", "starting_structure": "a calculated one from the Alexandria database"}, "ground_state": {"method": "r²SCAN", "program": "dft", "energy_above_hull_meV_per_atom": 64}, "notes_on_the_results": {"notes": ["By their coarse meshes of k-points, the list's energies can be several meV off.", "Spins are opposed in all of the Ir–Ir pairs at 3.15 Å and in none at 3.39 Å. The spins form alternating (001) layers, 2.6 Å apart.", "This is the lowest state found from 21 collinear starts. The list's distances and energies, per Ir, are from rougher runs with fewer k-points, on the structure relaxed from parallel spins. With the two compared states relaxed and with the full k-points, this state lies 14.2 meV per Ir below parallel spins. The list leaves out further states, from −0.3 up."]}}